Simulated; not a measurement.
{"formula": "CsBr2F11", "space_group": "I4/mcm", "property": "effective masses", "method": {"name": "r²SCAN without spin–orbit coupling or phonons, as the bare bands' conductivity masses, averaged over each edge's carriers at 300 K", "program": "The DFT code and BoltzTraP2 26.3.1"}, "notes": ["A carrier's mass is the harmonic mean over directions.", "The distance to the next band is the least at one k-point, among the states within 0.1 eV of the edge.", "Values are capped at 50 mₑ. A heavier mass is only rough, and the interpolation's noise can make it far too light.", "Coordinates of k are in the reciprocal axes of the conventional cell.", "The remaining notes are on the crystal's structure and ground state.", "The gap of a halide in r²SCAN is typically 25 to 35% too narrow, by our tests."], "caution": "Some of these results are doubtful; see the notes after them.", "values": {"electron_mass_mₑ": 5.8, "electron_masses_by_direction_mₑ": {"in the ab plane": 3.9, "along c": "over 50"}, "electron_density_of_states_mass_mₑ": 5.8, "effective_density_of_conduction_states_at_300_K_per_cm3": 3.5e+20, "conduction_bottom_at": "zone-boundary point k = (0, 0, 1)", "distance_to_the_next_conduction_band_eV": 0.03, "hole_mass_mₑ": 14, "hole_masses_by_direction_mₑ": {"in the ab plane": 16, "along c": 10}, "hole_density_of_states_mass_mₑ": 13, "effective_density_of_valence_states_at_300_K_per_cm3": 1.2e+21, "valence_top_at": "near k = (0.72, 0, 0)", "distance_to_the_next_valence_band_eV": 0.0}, "structure": {"cell": {"a": 9.772, "c": 12.604}, "sites": [["Cs", "4a", 0, 0, 0.25], ["Br", "8h", 0.1581, 0.6581, 0], ["F", "4d", 0, 0.5, 0], ["F", "8h", 0.2845, 0.7845, 0], ["F", "32m", 0.0728, 0.2392, 0.3968]], "relaxed_in": "r²SCAN", "starting_structure": "a calculated one from the Alexandria database"}, "ground_state": {"method": "r²SCAN", "program": "dft", "energy_above_hull_meV_per_atom": 15, "magnetic_order": "none"}, "notes_on_the_results": {"notes": ["Electrons, whose edge lies at the zone-boundary point k = (0, 0, 1): 3.93 mₑ in the ab plane and 97 along c, with a harmonic mean of 5.78. Their density-of-states mass, with all bands and valleys, is 5.79 mₑ. At the edge's own wavevector, the next band lies 0.21 eV higher. Among the states within 0.1 eV of the edge, that vertical distance falls to about 0.03 eV.", "The valence band comes within 0.02 eV of its top at the zone-boundary point k = (0, 0, 1) too.", "The remaining notes are on the crystal's structure and ground state.", "The crystal's relaxation began in space group Ibam with 28 atoms in the primitive cell, and ended within 0.03 Å of the higher symmetry of space group I4/mcm."], "on_the_method": {"known_error": "We have no test on bands as narrow as its electrons' and holes', whose masses depend strongly on the functional, and whose real carriers often hop as small polarons."}}, "run_times": {"this_property": ["r²SCAN single point with band energies, 4 runs (28 atoms, 16 k-points): from 19 s (bands at 25 k-points) to 71 s (bands at 134 k-points) on 16 vCPUs (Intel Xeon), summing to 3.7 min.", "r²SCAN single point with band energies (28 atoms, 16 k-points, bands at 1 k-point): 19 s on 4 vCPUs (Intel Xeon).", "BoltzTraP2, band interpolation and Boltzmann transport (28 atoms, 4 bands, 131 irreducible k-points): 2 s on 4 vCPUs (AMD EPYC).", "Together these used 61 vCPU-minutes."]}}